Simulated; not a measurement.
{"formula": "BiReO4", "space_group": "Cmcm", "property": "Bader charges", "method": {"name": "r²SCAN, with Bader's analysis of the density", "program": "our DFT code", "known_error": "In our tests on over 100 crystals, our DFT code's and VASP's mean charges of an element differed by 0.01 e in the median, and by about 0.3 e at most, in perchlorates, where our DFT code's match a calculation with all the electrons."}, "notes": ["Sites are numbered by element in the order of the structure's list, and are given only where an element's atoms differ by 0.05 e or more.", "A Bader charge is not an oxidation state: in a salt it's usually smaller, and in an alloy it also counts how the atoms share the space.", "Our own script averages the atoms' charges, and gives any maximum of the density on a bond between two like atoms of a non-metal or metalloid to those atoms.", "Electrons between the atoms, as in an electride, count as an atom's unless the density has a maximum there.", "The values leave out spin–orbit coupling."], "values": {"mean_charges_e": {"Bi": 1.98, "Re": 2.6, "O": -1.14}, "charges_of_unlike_sites_e": {"O1": -1.03, "O2": -1.11, "O3": -1.22}, "mean_basin_volumes_Å3": {"Bi": 19.1, "Re": 10.3, "O": 12.6}}, "structure": {"cell": {"a": 3.834, "b": 15.003, "c": 5.543}, "sites": [["Bi", "4c", 0, 0.3107, 0.25], ["Re", "4c", 0, 0.0828, 0.25], ["O", "4a", 0, 0, 0], ["O", "4c", 0, 0.5893, 0.25], ["O", "8f", 0, 0.1869, 0.0177]], "relaxed_in": "r²SCAN", "starting_structure": "a measured one from the Crystallography Open Database"}, "ground_state": {"method": "r²SCAN", "program": "our DFT code", "energy_above_hull_meV_per_atom": 3, "magnetic_order": "none"}, "run_times": {"this_property": ["Our DFT code, r²SCAN single point with Bader charges (12 atoms, 560 k-points): 27 s on 4 vCPUs (AMD EPYC)."]}}